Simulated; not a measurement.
{"formula": "ZrN", "space_group": "Fm-3m", "property": "relaxed structure and ground state", "method": {"name": "B3LYP", "program": "dft", "in_general": "The crystal is relaxed with density functional theory in a plane-wave PAW code, using B3LYP, a hybrid functional that was fitted to molecules, with a fifth of exact exchange, with spin. DFT starts from a learned potential's guess (PET-MAD or PET-OMat) where that lies near the starting structure, and from the starting structure too where the guess goes far. A few collinear magnetic orders are tried wherever a moment survives, and the relaxation keeps the starting symmetry unless such an order lowers it. All this is at 0 K, for perfectly ordered crystals, without zero-point energy, spin–orbit coupling, a Hubbard U or long-range dispersion forces. Here r²SCAN relaxes each crystal first and searches its magnetic orders. B3LYP then relaxes it again on a coarser k-mesh, and its energy is corrected to the usual mesh by the change that r²SCAN shows between the two. In HSE06, where we tested it, that leaves an error of about 2 meV per atom in an insulator, and up to 20 in a metal. Where both functionals give a crystal no moments and a gap of over 0.15 eV, and r²SCAN shows that the coarser mesh displaces its structure, that is corrected in the same way."}, "notes": ["B3LYP began from r²SCAN's result, and ran on a coarser k-mesh. Its energy is corrected to the usual mesh by the change that r²SCAN shows between the two, which in a metal leaves it uncertain by 5 to 20 meV per atom."], "structure": {"cell": {"a": 4.609}, "sites": [["Zr", "4a", 0, 0, 0], ["N", "4b", 0.5, 0.5, 0.5]], "relaxed_in": "B3LYP", "starting_structure": "a measured one from the Crystallography Open Database", "before_relaxation": {"space_group": "Fm-3m", "cell": {"a": 4.578}, "sites": [["Zr", "4a", 0, 0, 0], ["N", "4b", 0.5, 0.5, 0.5]]}}, "values": {"volume_Å3_per_atom": 12.23, "density_g_per_cm3": 7.14, "formation_energy_eV_per_atom": -1.775, "band_gap_eV": 0.0, "magnetic_order": "none"}, "measured": ["Measured at an unlisted temperature: a = 4.578 Å (Monatshefte für Chemie 106, 1137, 1975; COD 1538058). The relaxed volume is 2.0% larger."], "notes_on_the_results": {"notes": ["Relaxed ZrN: space group Fm-3m, 2 atoms in the primitive cell, 12.23 Å³ per atom, 7.14 g/cm³", "Neighbours: Zr has 6 N at 2.30 Å and 12 Zr at 3.26 Å [ZrN₆ octahedron]. N has 6 Zr at 2.30 Å.", "Formation energy: −1.775 eV per atom, from hcp Zr (space group P6_3/mmc) and N₂ molecules.", "Magnetism: no moments. No lower state with moments came from a search in r²SCAN. B3LYP wasn't started with opposed spins, with which it often opens a gap in a salt whose d levels are partly filled. So such a state may lie lower.", "r²SCAN had relaxed the crystal to 12.06 Å³ per atom.", "Band gap (B3LYP): none, so it is a metal."]}, "run_times": {"this_calculation": ["r²SCAN single point, 6 runs (2 atoms): from 1 s (13×13×13 k-mesh, light settings) to 3 s (13×13×13 k-mesh, spin-polarised, light settings) on 4 vCPUs (AMD EPYC), summing to 10 s.", "r²SCAN relaxation, 2 runs (2 atoms, 4 steps): 5 s (15×15×15 k-mesh) and 6 s (20×20×20 k-mesh) on 4 vCPUs (AMD EPYC).", "r²SCAN+U single point, 5 runs (2 atoms): from 2 s (7×7×7 k-mesh, spin-polarised) to 5 s (13×13×13 k-mesh, spin-polarised, light settings) on 4 vCPUs, summing to 15 s.", "B3LYP relaxation (2 atoms, 12×12×12 k-mesh, 4 steps): 66 s on 16 vCPUs (AMD EPYC).", "Together these used 20 vCPU-minutes."]}}